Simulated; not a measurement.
{"formula": "Al3BN4", "space_group": "Cm", "property": "core-level shift in X-ray photoemission", "of": {"line": "B 1s", "reference": "ZrB₂, in space group 191"}, "method": {"name": "r²SCAN without spin–orbit coupling, with a core electron taken out of one atom in a supercell of 72 atoms, and the valence electrons relaxed (ΔSCF). Our own script subtracts the reference crystal's result", "program": "VASP 6.6.1, with our DFT code and pydefect 0.10.1 for a charged supercell's images", "known_error": "In our tests on 31 lines of mostly covalent crystals with a gap and no oxygen or halogen, it missed the measured shifts by 0.3 eV on average, usually too high, and by about 0.9 in diamond, AlN and ZnS, while in ionic oxides most shifts were about 1 eV too high."}, "notes": ["The hole leaves the supercell charged. The screening part includes a correction of +0.53 eV for its periodic images, with the electrons' permittivity of 4.4 to 4.5 that our DFT code gives in r²SCAN.", "Counted from the valence band's top, as the known error's measurements of such crystals are too, a shift tells as much of that top as of the atom's charge. Counted from the Fermi level, as most spectra are, the line would lie higher by up to that top's real distance from the conduction band. The top is r²SCAN's, whose error differs between kinds of state, so a small shift between two crystals with unlike tops may be the functional's.", "A positive shift is a higher binding energy than the reference's. The initial-state part is from the level's depth in the ground state, and the screening part is positive where the hole is screened less well than in the reference. Satellites, vibrations and surfaces are left out.", "The level's depth is from the crystal's own cell, and the screening part from two runs of the supercell with the same settings, with the hole and without. There the hole's atom is a species of its own, and the others may have softer PAW files.", "The reference was calculated at its measured structure.", "The remaining notes are on the crystal's structure and ground state.", "The gap in r²SCAN is typically 20 to 30% too narrow, by our tests."], "values": {"binding_energy_from_the_valence_band_top_eV": 189.4, "binding_energy_shift_eV": 1.5, "initial_state_part_eV": 0.06, "screening_part_eV": 1.43, "counted_from": "the valence band's top", "reference_counted_from": "the Fermi level"}, "structure": {"cell": {"a": 10.835, "b": 2.993, "c": 5.17, "beta": 117.64}, "sites": [["Al", "2a", 0, 0, 0], ["Al", "2a", 0.2391, 0, 0.5791], ["Al", "2a", 0.4838, 0, 0.4781], ["B", "2a", 0.7332, 0, 0.0493], ["N", "2a", 0.0495, 0, 0.3857], ["N", "2a", 0.2869, 0, 0.2625], ["N", "2a", 0.5668, 0, 0.8904], ["N", "2a", 0.7998, 0, 0.8281]], "relaxed_in": "r²SCAN", "starting_structure": "an ordered model of a disordered alloy, made by putting other elements into a structure from the Materials Project or the Crystallography Open Database and relaxing it with the learned potential PET-OMat"}, "ground_state": {"method": "r²SCAN", "program": "our DFT code", "energy_above_hull_meV_per_atom": 259, "magnetic_order": "none"}, "run_times": {"this_property": ["Our DFT code, r²SCAN DFPT permittivity and Born charges with their ground state (8 atoms, 135 k-points, 135-point k-mesh for the density and further k-points of its own for the field's response): 6 s on 16 vCPUs (AMD EPYC).", "pydefect, image-charge correction: 1 s on 4 vCPUs (AMD EPYC).", "Its runs, timed or not, include those on its reference."]}}